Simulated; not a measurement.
{"formula": "Ni3Pt4Si", "space_group": "I4/mmm", "property": "magnetic ground state among collinear orders", "method": {"name": "r²SCAN", "program": "dft", "known_error": "On metals of V to Ni other than oxides and halides in our tests, it told rightly whether a magnet has a net moment or is an antiferromagnet in 82 of 96, made strong magnets' net moments 14% too large on average, and gave moments to 13 of 22 that have no magnetic order. Its competing phases and elements may have used any of our builds. Put on one zero, their energies agreed within 0.13 meV per atom in nine of ten, but about one magnetic run in fifty ended in another state."}, "notes": ["The moments are spins alone, and a site's is that within a sphere whose radius is about 0.4 of its atom's shortest bond.", "A label such as Ni1 counts that element's sites, in the structure's order.", "The values with spin–orbit coupling rest on a further run, with no atom moved and the spins started along c. All the others leave it out.", "Moments that are too large can reverse the polarisation's sign, as they do in iron.", "In our tests r²SCAN made most magnetic metals' net moments too large, a few by over half. A weak moment can be several times too large, and even a large one may not be real."], "caution": "Some of these results are doubtful; see the notes after them.", "values": {"magnetic_order": "ferromagnetic", "kind_of_order_is_decided_in_this_method": true, "net_moment_μB_per_formula_unit": 3.12, "magnetisation_T": 0.35, "site_moments_μB": {"Ni1": 0.78, "Ni2": 0.88, "Pt": 0.2}, "spin_polarisation_at_fermi_level_percent": -65, "with_spin_orbit": {"sizes_of_spin_moments_μB": {"Ni": {"from": 0.71, "to": 0.81}, "Pt": 0.18}, "net_spin_moment_μB_per_formula_unit": 2.84}, "without_it_on_the_same_k_points": {"sizes_of_spin_moments_μB": {"Ni": {"from": 0.77, "to": 0.88}, "Pt": 0.21}, "net_spin_moment_μB_per_formula_unit": 3.12}, "list_of_orders": [{"order": "parallel spins", "energy_meV_per_magnetic_atom": 0}, {"order": "spins opposed in none of the Ni2–Ni2 pairs at 2.74 Å, half of the Ni1–Ni2 pairs at 3.50 Å and none of the Ni1–Ni1 pairs at 3.87 Å", "energy_meV_per_magnetic_atom": 13.8}, {"order": "spins opposed in all of the Ni2–Ni2 pairs at 2.74 Å, half of the Ni1–Ni2 pairs at 3.50 Å and none of the Ni1–Ni1 pairs at 3.87 Å", "energy_meV_per_magnetic_atom": 15.7}]}, "structure": {"cell": {"a": 3.866, "c": 14.087}, "sites": [["Ni", "2a", 0, 0, 0], ["Ni", "4e", 0, 0, 0.2487], ["Pt", "8g", 0, 0.5, 0.1215], ["Si", "2b", 0, 0, 0.5]], "relaxed_in": "r²SCAN", "starting_structure": "a calculated one from the Alexandria database"}, "ground_state": {"method": "r²SCAN", "program": "dft", "energy_above_hull_meV_per_atom": 74}, "notes_on_the_results": {"notes": ["By their coarse meshes of k-points, the list's energies can be several meV off.", "The polarisation is averaged over about 0.1 eV, and is negative since it favours the minority spin.", "This is the lowest state found from 11 collinear starts. The list's distances and energies, per Ni, are from rougher runs with fewer k-points, on the structure relaxed from parallel spins. With the two compared states relaxed and with the full k-points, the best other state lies 10.3 meV per Ni higher. The list leaves out further states, from +16.4 up."]}}